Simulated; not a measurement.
{"formula": "Ba2(ClO2)4·7H2O", "space_group": "C2/c", "property": "effective masses", "method": {"name": "r²SCAN+rVV10 without spin–orbit coupling or phonons, as the bare bands' conductivity masses, averaged over each edge's carriers at 300 K", "program": "The DFT code and BoltzTraP2 26.3.1"}, "notes": ["The layers lie in the bc plane.", "A carrier's mass is the harmonic mean over directions.", "The distance to the next band is the least at one k-point, among the states within 0.1 eV of the edge.", "A density-of-states mass gives the effective density of states at 300 K, and can lie under the conductivity mass where a band isn't parabolic.", "Values are capped at 50 mₑ. A heavier mass is only rough, and the interpolation's noise can make it far too light.", "Coordinates of k are in the reciprocal axes of the conventional cell.", "The remaining notes are on the crystal's structure and ground state.", "The gap in r²SCAN+rVV10 is typically 20 to 30% too narrow, by our tests."], "caution": "Some of these results are doubtful; see the notes after them.", "values": {"electron_mass_mₑ": 7.3, "electron_masses_by_direction_mₑ": {"along c": 2.9, "normal to the bc plane": 24, "along b": 42}, "electron_mass_within_layers_mₑ": 5.4, "electron_density_of_states_mass_mₑ": 5.3, "effective_density_of_conduction_states_at_300_K_per_cm3": 3.1e+20, "conduction_bottom_at": "zone-boundary point k = (1, 0, 0)", "distance_to_the_next_conduction_band_eV": 0.06, "hole_mass_mₑ": 4.1, "hole_masses_by_direction_mₑ": {"along c": 2.4, "along b": 3.2, "normal to the bc plane": "over 50"}, "hole_mass_within_layers_mₑ": 2.7, "hole_density_of_states_mass_mₑ": 5.2, "effective_density_of_valence_states_at_300_K_per_cm3": 3e+20, "valence_top_at": "zone-boundary point k = (1, 0, 0)", "distance_to_the_next_valence_band_eV": 0.0}, "structure": {"cell": {"a": 18.046, "b": 13.488, "c": 6.623, "beta": 108.7}, "sites": [["Ba", "8f", 0.2424, 0.1262, 0.242], ["H", "8f", 0.0199, 0.3481, 0.6618], ["H", "8f", 0.0286, 0.0721, 0.8713], ["H", "8f", 0.0351, 0.3006, 0.3582], ["H", "8f", 0.0529, 0.1728, 0.1561], ["H", "8f", 0.0591, 0.0591, 0.1841], ["H", "8f", 0.1107, 0.2939, 0.9429], ["H", "8f", 0.1707, 0.3532, 0.1277], ["Cl", "8f", 0.0935, 0.4689, 0.3529], ["Cl", "8f", 0.1373, 0.1294, 0.6499], ["O", "4e", 0, 0.2565, 0.25], ["O", "4e", 0, 0.6954, 0.25], ["O", "4e", 0, 0.9704, 0.25], ["O", "8f", 0.079, 0.1146, 0.1192], ["O", "8f", 0.0856, 0.3914, 0.5241], ["O", "8f", 0.1663, 0.301, 0.0205], ["O", "8f", 0.1757, 0.4516, 0.3244], ["O", "8f", 0.1892, 0.0587, 0.8285], ["O", "8f", 0.1903, 0.1987, 0.5638]], "relaxed_in": "r²SCAN+rVV10", "starting_structure": "a measured one from the Crystallography Open Database"}, "ground_state": {"method": "r²SCAN+rVV10", "program": "dft", "energy_above_hull_meV_per_atom": 135, "magnetic_order": "none"}, "notes_on_the_results": {"notes": ["Holes, whose edge lies at the zone-boundary point k = (1, 0, 0): 2.41 mₑ along c, 3.17 along b and over 440 normal to the bc plane, with a harmonic mean of 4.10. Within the layers the mass runs from 2.41 mₑ along c to 3.17 along b, with a harmonic mean of 2.74. Their density-of-states mass, with all bands and valleys, is 5.20 mₑ. At the edge's own wavevector, the next band lies 0.14 eV lower. Among the states within 0.1 eV of the edge, that vertical distance falls to zero."], "on_the_method": {"known_error": "We have no test on bands as narrow as its electrons' and holes', whose masses depend strongly on the functional, and whose real carriers often hop as small polarons."}}, "run_times": {"this_property": ["r²SCAN+rVV10 single point with band energies, 6 runs (70 atoms, 12 k-points): from 16 s (bands at 24 k-points) to 2.9 min (bands at 320 k-points) on 16 vCPUs (Intel Xeon), summing to 8.1 min.", "BoltzTraP2, band interpolation and Boltzmann transport (70 atoms, 8 bands, 270 irreducible k-points): 3 s on 4 vCPUs (Intel Xeon).", "Together these used 2.1 vCPU-hours."]}}